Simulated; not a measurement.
{"formula": "SrMgNi4", "space_group": "F-43m", "property": "magnetocrystalline anisotropy and orbital moments", "method": {"name": "r²SCAN with spin–orbit coupling, by second variation with a local stand-in for r²SCAN's exchange–correlation kernel in the spins' response", "program": "dft", "known_error": "We haven't tested its orbital moments against measurements."}, "notes": ["Orbital moments are means over a site's atoms, within atomic spheres, in second variation, and positive where parallel to the atom's spin.", "The finest k-mesh has 432 points, with 61 empty bands and a smearing of 0.1 eV."], "caution": "The crystal's structure or ground state is in some doubt; see the notes after the results.", "structure": {"cell": {"a": 7.09}, "sites": [["Sr", "4a", 0, 0, 0], ["Mg", "4c", 0.25, 0.25, 0.25], ["Ni", "16e", 0.6235, 0.6235, 0.6235]], "relaxed_in": "r²SCAN", "starting_structure": "a calculated one from the Alexandria database"}, "values": {"anisotropy_constant_MJ_per_m3": null, "spin_magnetisation_T": 0.19, "orbital_moments_μB": {"spins along a": {"Ni": 0.039}}}, "ground_state": {"method": "r²SCAN", "program": "dft", "energy_above_hull_meV_per_atom": 121, "magnetic_order": "ferromagnetic"}, "notes_on_the_results": {"notes": ["Spin–orbit coupling is added to the collinear state by second variation. In r²SCAN the spin moments within atomic spheres are Ni 0.41 μB.", "The crystal and its order are cubic, so to second order in the coupling no direction is favoured. The fourth-order constant that is left isn't calculated. In a metal it is usually some hundredths of a MJ/m³, but can be much more where an atom has a large orbital moment.", "The remaining notes are on the crystal's structure and ground state.", "DFT often gives a metal weak moments that the real one lacks, so this one's may not be real."]}, "run_times": {"this_property": ["r²SCAN single point with force-theorem magnetic anisotropy (6 atoms, 432 k-points, spin-polarised): 43 s on 4 vCPUs (Intel Xeon)."]}}